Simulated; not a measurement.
{"formula": "Cr2MnPd9", "space_group": "P4/mmm", "property": "orbital make-up of the electronic states", "method": {"name": "r²SCAN, with Löwdin's projections of the states", "program": "our DFT code", "known_error": "In our tests on 61 crystals, our DFT code and VASP agreed within 0.05 eV on a centre and 1 point on a share nine times in ten, but another choice of orbitals often changes a share by 10 to 60% of itself, and typically moves a centre by 0.1 eV, or by 0.3 for an early metal's d and 0.7 for a metal's p."}, "notes": ["Our DFT code projects the states on free atoms' orbitals, made orthogonal by Löwdin's method, and our own script averages over energy, so counts and shares are approximate.", "A shell's centre is the mean energy of the middle 80% of its filled states, over all its element's atoms, and its marks are the means around their 10% and 90% points. Its count includes its share of the bonds, so a formally empty shell has one too.", "Energies are from the Fermi level, and states are counted down to −12 eV, or −17 for Cr 3d. A shell may have gaps between its marks, so its centre is a mean and needn't be a level. Weight in a distant band can pull a mark far out, and the centre too.", "Densities of states are of both spins, and are converged to about 5%, except beside narrow peaks and in dips. Those at the Fermi level are averaged over about 0.1 eV, so beside a steep edge they take in its tail.", "The rest of the states lies in shells that aren't named, such as most elements' outer s, or in no orbital, as between the atoms. Most metals' empty p shells aren't projected on, so their neighbours' counts and shares take in part of that weight.", "The remaining notes are on the crystal's structure and ground state.", "r²SCAN puts the magnetic metals Cr, Fe and Co too low in energy beside many of their compounds, so one that has been made can seem unstable, most of all where that element is among its competing phases.", "r²SCAN can give a metal moments that are too large, or that the real one lacks, and can choose the wrong order."], "structure": {"cell": {"a": 3.894, "c": 11.694}, "sites": [["Cr", "2g", 0, 0, 0.3345], ["Mn", "1a", 0, 0, 0], ["Pd", "1c", 0.5, 0.5, 0], ["Pd", "2e", 0, 0.5, 0.5], ["Pd", "2h", 0.5, 0.5, 0.334], ["Pd", "4i", 0, 0.5, 0.1677]], "relaxed_in": "r²SCAN", "starting_structure": "a calculated one from the Alexandria database"}, "values": {"filled_shells": {"Cr 3d": {"electrons_per_atom": 4.8, "centre_eV": -1.83, "lower_mark_eV": -4.3, "upper_mark_eV": -0.3}, "Mn 3d": {"electrons_per_atom": 5.4, "centre_eV": -3.22, "lower_mark_eV": -4.8, "upper_mark_eV": -1.3}, "Pd 4d": {"electrons_per_atom": 9.3, "centre_eV": -2.77, "lower_mark_eV": -4.7, "upper_mark_eV": -0.7}}, "states_at_the_fermi_level_per_eV_per_atom": 1.16, "mean_states_per_eV_per_atom_in_ranges_from_the_fermi_level": {"−1.5 to 0 eV": 1.38, "−0.3 to 0 eV": 1.46, "0 to 0.3 eV": 0.73, "0 to 1.5 eV": 0.41}, "shares_at_the_fermi_level_percent": {"Pd 4d": 69, "Cr 3d": 22, "Mn 3d": 1, "the rest": 8}, "states_at_the_fermi_level_per_eV_per_atom_of_its_element": {"Cr 3d": 1.51, "Mn 3d": 0.18, "Pd 4d": 1.06}}, "ground_state": {"method": "r²SCAN", "program": "our DFT code", "energy_above_hull_meV_per_atom": 8, "magnetic_order": "antiferromagnetic"}, "notes_on_the_results": {"notes": ["Within 1.5 eV of the Fermi level the density of states, per eV and atom and averaged over about 0.1 eV, is highest (1.84) at the lower end of that range. Within 1.5 eV of the Fermi level it is lowest (0.17) at the upper end of that range."]}, "run_times": {"this_property": ["Our DFT code, r²SCAN single point with density of states (24 atoms, 7×7×7 k-mesh, 12×12×12 k-mesh for the density of states, spin-polarised): 3.5 min on 16 vCPUs (AMD EPYC)."]}}